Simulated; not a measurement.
{"formula": "BaZnF5", "space_group": "Immm", "property": "lattice thermal conductivity", "of": {"temperature_K": 300}, "method": {"name": "harmonic phonons by finite displacements in r²SCAN", "program": "Our DFT code for the forces and phonopy 4.13 for the interpolation, with our own scripts for the force constants and sums", "known_error": "In our tests of r²SCAN, 11 of 136 crystals with a measured structure had an imaginary mode, and in 7 crystals whose lowest mode was at 20i to 73i cm⁻¹, VASP's lay within 9 cm⁻¹ of it."}, "notes": ["The electrons are smeared by 0.15 eV, which weakens any anomaly that comes from the Fermi surface.", "The k-points can move a metal's low modes far: in our tests a denser mesh raised one by half in one metal, and made a large imaginary one real in another.", "The spectrum is that of this magnetic state, and weak moments that the real metal lacks could hide an instability.", "Wavevectors q are in the reciprocal axes of the conventional cell.", "The remaining notes are on the crystal's structure and ground state.", "Without a U, r²SCAN can turn an insulating oxide or halide with moments into a metal.", "r²SCAN can give a metal moments that are too large, or that the real one lacks, and can choose the wrong order."], "caution": "Some of these results are doubtful; see the notes after them.", "values": {"conductivity_W_per_m_K": null}, "structure": {"cell": {"a": 4.282, "b": 6.661, "c": 8.785}, "sites": [["Ba", "2a", 0, 0, 0], ["Zn", "2c", 0.5, 0.5, 0], ["F", "2d", 0.5, 0, 0.5], ["F", "4h", 0, 0.2849, 0.5], ["F", "4i", 0, 0, 0.2908]], "relaxed_in": "r²SCAN", "starting_structure": "a calculated one from the Alexandria database"}, "ground_state": {"method": "r²SCAN", "program": "our DFT code", "energy_above_hull_meV_per_atom": 113, "magnetic_order": "ferromagnetic", "kind_of_order_is_decided_in_this_method": false}, "notes_on_the_results": {"notes": ["No conductivity was calculated, since the Boltzmann equation needs every phonon to be real.", "The imaginary modes weren't calculated again with more k-points, although too few can make one where the bands are steep.", "There are imaginary modes at 5 of the 5 wavevectors that were calculated. The lowest calculated mode is 80i cm⁻¹ at q = (1/2, 0, 1/2). It has 59% of its kinetic energy on Ba and 41% on F, and moves the atoms mostly along b. F moves furthest. So in r²SCAN the crystal would distort at 0 K, but that functional can invent such a mode in a magnetic metal. In our test it gave a stable ferromagnet (hcp Co) a mode of about 250i cm⁻¹ in two codes, where PBEsol has a real one at 266 cm⁻¹.", "The remaining notes are on the crystal's structure and ground state.", "The magnetic order is undecided, since the lowest states are too close to rank with confidence."]}, "run_times": {"this_property": ["Our DFT code, r²SCAN single point, 39 runs (spin-polarised): from 15 s (7 atoms, 768 k-points) to 65 s (14 atoms, 384 k-points) on 16 vCPUs, summing to 26 min.", "phonopy, phonon spectrum and thermal properties from given force constants (7 atoms): 2 s on 4 vCPUs (Intel Xeon).", "phonopy, phonon density of states from given force constants (7 atoms): 1 s on 4 vCPUs (Intel Xeon).", "Together these used 6.9 vCPU-hours."]}}